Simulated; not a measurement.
{"formula": "Fe5Cr(PO4)6", "space_group": "R3", "property": "refractive index and optical absorption", "method": {"name": "r²SCAN+U by independent particles, moved to HSE06's gap, without excitons, local fields, phonons or spin–orbit coupling", "program": "dft", "known_error": "We have no test on magnets, and in our tests on 54 other crystals with direct gaps over 1.2 eV, it missed the refractive index measured below the gap by 3% on average."}, "notes": ["In a magnet one shift for all transitions is crude, and those within an ion's own shell, which colour many such crystals, are missing.", "The onsets share the error of HSE06's gap. In our tests on 44 magnetic insulators of 3d metals, HSE06 missed the measured gap, mostly an edge of absorption, by 0.7 eV on average, and was usually too wide.", "Coordinates of k are in the reciprocal axes of the conventional cell.", "The remaining notes are on the crystal's structure and ground state.", "In our tests on oxides, the gap in r²SCAN with a U missed measured ones by 0.5 eV on average, and was about as often too wide as too narrow.", "r²SCAN+U can choose the wrong magnetic order, or give one to a crystal that really has none."], "values": {"refractive_index_at_long_wavelengths": 1.86, "electronic_permittivity": 3.45, "refractive_index_at_589_nm": 1.95, "refractive_index_at_589_nm_by_polarisation": {"across c": 1.92, "along c": 2.01}, "birefringence_at_long_wavelengths": 0.056, "birefringence_at_589_nm": 0.093, "abbe_number": null, "onset_of_direct_absorption_at_1_per_μm_eV": 2.51, "onset_above_band_gap_eV": 0.01, "onset_of_direct_absorption_at_10_per_μm_eV": 2.52, "direct_absorption_at_589_nm_per_μm": 0, "efficiency_of_an_ideal_solar_cell_0.5_μm_thick_by_direct_absorption_percent": 6.3}, "structure": {"cell": {"a": 8.552, "c": 20.141}, "sites": [["Fe", "3a", 0, 0, 0], ["Fe", "3a", 0, 0, 0.1449], ["Fe", "3a", 0, 0, 0.352], ["Fe", "3a", 0, 0, 0.4982], ["Fe", "3a", 0, 0, 0.6453], ["Cr", "3a", 0, 0, 0.8572], ["P", "9b", 0.0348, 0.6667, 0.9147], ["P", "9b", 0.0384, 0.3708, 0.4159], ["O", "9b", 0.0083, 0.8042, 0.3102], ["O", "9b", 0.0089, 0.2002, 0.8107], ["O", "9b", 0.0079, 0.8331, 0.9258], ["O", "9b", 0.0098, 0.1772, 0.4269], ["O", "9b", 0.1406, 0.6798, 0.853], ["O", "9b", 0.1413, 0.4604, 0.3531], ["O", "9b", 0.1665, 0.6769, 0.2369], ["O", "9b", 0.1669, 0.487, 0.7375]], "relaxed_in": "r²SCAN+U (U = 2.5 eV on Fe and 1 eV on Cr)", "starting_structure": "a calculated one from the Materials Project"}, "ground_state": {"method": "r²SCAN+U", "program": "dft", "energy_above_hull_meV_per_atom": 38, "magnetic_order": "ferrimagnetic"}, "notes_on_the_results": {"notes": ["Every transition is moved up by 1.18 eV, which makes the least direct gap 2.51 eV, as in HSE06. That is also its band gap.", "The transition across r²SCAN+U's least direct gap, at a point near k = (0.3, 0.2, 0.7), is weak: its Kane energy 2|p|²/m is 0.05 eV, as a mean over polarisations (0.02 across c and 0.10 along c). That is summed over the 2 transitions within about 0.03 eV of the lowest. No transition at that point up to 3.0 eV higher has a mean Kane energy of 1 eV. But absorption is strong just above that gap, so the transition across the least direct gap doesn't describe the edge.", "Up to 10 eV, the mean ε₂, smoothed by 0.1 eV, has 5 peaks, of which the lowest in energy and the most prominent are 1.7 at 4.0 eV, 2.4 at 4.6 eV, 2.2 at 5.5 eV and 1.8 at 6.9 eV.", "The mean index doesn't rise from 656 nm to 486, where it is 1.92 and 1.92, so it has no Abbe number.", "Sunlight (AM1.5G) offers 6.1 mA/cm² above the band gap of 2.51 eV, of which a film 500 nm thick on a mirror, with no reflection at its front, absorbs 3.1. With only the radiative loss of a perfect absorber with that gap, a film's efficiency would be 6.3%."]}, "run_times": {"this_property": ["HSE06 single point with band energies (36 atoms, 16 k-points, bands at 4 k-points, spin-polarised): 2.4 min on 16 vCPUs (AMD EPYC).", "r²SCAN+U single point with independent-particle optics (36 atoms, 98 k-points, 262 bands, k·p interpolation between the k-points, spin-polarised): 1.9 min on 16 vCPUs (AMD EPYC).", "r²SCAN+U single point with independent-particle optics (36 atoms, 98 k-points, 1 k-point for the optics, 75 empty bands, spin-polarised): 1.8 min on 16 vCPUs (AMD EPYC).", "Together these used 98 vCPU-minutes."]}}